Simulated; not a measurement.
{"formula": "SrCaI4", "space_group": "P2/m", "property": "band gap", "method": {"name": "HSE06, without phonons or spin–orbit coupling, but for the values that name the coupling", "program": "dft"}, "notes": ["The change that spin–orbit coupling makes to the gap is from HSE06 made self-consistent with it.", "Coordinates of k are in the reciprocal axes of the conventional cell."], "values": {"band_gap_eV": 4.5, "gap_type": "indirect, but nearly direct", "valence_top_at": "Γ", "conduction_bottom_at": "zone-boundary point k = (0.5, 0.5, −0.5)", "least_direct_gap_eV": 4.52, "least_direct_gap_at": "Γ", "band_gap_with_spin_orbit_eV": 4.2, "least_direct_gap_with_spin_orbit_eV": 4.22}, "structure": {"cell": {"a": 7.471, "b": 4.605, "c": 8.012, "beta": 110.67}, "sites": [["Sr", "1a", 0, 0, 0], ["Ca", "1f", 0, 0.5, 0.5], ["I", "2m", 0.2528, 0, 0.7387], ["I", "2n", 0.2574, 0.5, 0.2645]], "relaxed_in": "r²SCAN+rVV10", "starting_structure": "a calculated one from the Alexandria database"}, "ground_state": {"method": "r²SCAN+rVV10", "program": "dft", "energy_above_hull_meV_per_atom": 12, "band_gap_eV": 3.89, "band_gap_with_spin_orbit_eV": 3.62, "magnetic_order": "none"}, "notes_on_the_results": {"on_the_method": {"known_error": "In our tests on ten ionic halides to which it gave 4 to 6 eV, HSE06 was 1.1 to 2.6 eV narrower than the measured band gap."}}, "run_times": {"this_property": ["HSE06 single point with band energies, 2 runs (6 atoms): 9 s (18 k-points, bands at 1 k-point) and 18 s (24 k-points, bands at 4 k-points) on 16 vCPUs (Intel Xeon).", "HSE06+SOC single point with band energies (6 atoms, 18 k-points, bands at 1 k-point): 23 s on 16 vCPUs (AMD EPYC).", "Together these used 13 vCPU-minutes."]}}